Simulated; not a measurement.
{"formula": "Sr3ZnRu2O9", "space_group": "P-3m1", "property": "Bader charges", "method": {"name": "r²SCAN, with Bader's analysis of the density", "program": "our DFT code", "known_error": "In our tests on over 100 crystals, our DFT code's and VASP's mean charges of an element differed by 0.01 e in the median, and by about 0.3 e at most, in perchlorates, where our DFT code's match a calculation with all the electrons."}, "notes": ["A Bader charge is not an oxidation state: in a salt it's usually smaller, and in an alloy it also counts how the atoms share the space.", "Our own script averages the atoms' charges, and gives any maximum of the density on a bond between two like atoms of a non-metal or metalloid to those atoms.", "The remaining notes are on the crystal's structure and ground state.", "r²SCAN can choose the wrong magnetic order, or give one to a crystal that really has none."], "caution": "The crystal's structure or ground state is in some doubt; see the notes after the results.", "structure": {"cell": {"a": 5.571, "c": 6.833}, "sites": [["Sr", "1a", 0, 0, 0], ["Sr", "2d", "1/3", "2/3", 0.3388], ["Zn", "1b", 0, 0, 0.5], ["Ru", "2d", "1/3", "2/3", 0.8302], ["O", "3e", 0.5, 0, 0], ["O", "6i", 0.1714, 0.8286, 0.6737]], "relaxed_in": "r²SCAN", "starting_structure": "a calculated one from the Alexandria database"}, "values": {"mean_charges_e": {"Sr": 1.65, "Zn": 1.45, "Ru": 2.11, "O": -1.18}, "mean_basin_volumes_Å3": {"Sr": 15.9, "Zn": 7.8, "Ru": 9.4, "O": 12.2}}, "ground_state": {"method": "r²SCAN", "program": "our DFT code", "energy_above_hull_meV_per_atom": 8, "magnetic_order": "antiferromagnetic"}, "notes_on_the_results": {"notes": ["The remaining notes are on the crystal's structure and ground state.", "The crystal lies 8 meV per atom above another structure of this formula, one built by analogy with a form of Sr₃CaRu₂O₉, in space group P2_1/c.", "Without a U, the gap in r²SCAN of a compound with moments on an open d shell can be several times too narrow.", "The ground state leaves out spin–orbit coupling, which is strong on Ru, and can change or remove the moments, and with them the order and any gap."]}, "run_times": {"this_property": ["Our DFT code, r²SCAN single point with Bader charges (15 atoms, 288 k-points, spin-polarised): 26 s on 16 vCPUs (AMD EPYC)."]}}